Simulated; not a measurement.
{"material": "amorphous SiO₂/largely crystalline HfO₂ with an oxide layer of 75% C and 25% Ag", "family": "dipole layers between amorphous silica and largely crystalline hafnia", "design": {"dopant": "C", "codopant": "Ag", "share": 25}, "added_cations_1e14_per_cm2": {"Ag": 1.81, "C": 5.44}, "method": "Learned potentials made this structure. NEP89 quenched the two films, and PET-MAD relaxed them, and then, with every mass set to 25 u, melted the middle of the stack at 5000 K, held it at 3200 K for 4.5 ps, cooled it to 1400 K in 9 ps and then to 100 K, and relaxed it. r²SCAN at 500 eV (PAW, Γ point, dipole correction) then relaxed it for up to 12 steps, towards 0.12 eV/Å. Atoms tagged 0 stayed where the potentials put them, and those tagged 2 moved as one body. The undoped stacks' and crystalline oxides' values were calculated beforehand in the DFT code, with the same PAW files. A threshold shift is the vacuum step of a blank, which is the same stack with a layer of HfO₂, less this stack's. In trials with C alone, no chain of bonds joined the silica to the hafnia in 12 of 16 cells. The shift of such a cell is that of two separate faces with the oxide between them, and not of a bonded gate stack. About half of the carbon was free CO₂.", "check_against_measurements": "This method missed its check: for six elements, differences between mean shifts were 0.32 V off, where 0.25 was allowed and predicting no change gives 0.44. That supports a large change's direction, and not its size. The other quantities are unchecked. No measured shift was compared for Ag. No measured shift was compared for C.", "limits": "There is no silicon channel, gate metal or fixed charge, and the layer was put at the interface by hand. The potentials have no explicit long-range electrostatics. PET-MAD's energies favour large dipoles more than r²SCAN's do, so it probably exaggerates differences between layers. The slab's free faces can set its gap. The melt's height is fixed by an assumed volume for each oxide, which the added thickness mostly repeats.", "note": "This is one small glass. Its step scatters from glass to glass by 0.6 to 1.2 V, depending on the layer, so only the mean of many is a prediction. A state's shares are as the DFT code divides it among the atoms, and another division would give other shares.", "zero_of_the_shifts": "The blank only adds HfO₂ to HfO₂, which should shift nothing, yet its vacuum step lies 0.26 ± 0.05 V from that of the stack with no layer, for an unknown cause. So the zero of these shifts is unsure by about that much, and those from the blank were mostly more negative than the measured ones.", "threshold_shift_of_all_cells_V": {"mean": -0.97, "standard_error": 0.121, "cells": 117, "mean_from_the_stack_with_no_layer": -0.696}, "r2SCAN": {"vacuum_step_hafnia_less_silica_eV": -1.445, "slab_gap_eV": 3.301, "highest_filled_state_shares": {"O": 0.45, "Si": 0.0, "Hf": 0.03, "Ag": 0.51, "C": 0.01}, "lowest_empty_state_shares": {"O": 0.43, "Si": 0.0, "Hf": 0.16, "Ag": 0.27, "C": 0.14}, "threshold_shift_V": -0.346, "largest_force_left_eV_per_angstrom": 0.617, "dopants": {"Ag": {"effective_coordination_number": 2.95, "oxygen_bond_angstrom": 2.247, "share_of_its_oxygens_on_Si": 0.0, "share_of_its_oxygens_on_Hf": 0.67}, "C": {"effective_coordination_number": 2.31, "oxygen_bond_angstrom": 1.202, "share_of_its_oxygens_on_Si": 0.07, "share_of_its_oxygens_on_Hf": 0.36}}, "Si_O_Si_bridges": 48, "oxygens_on_one_Si": 1, "O_O_bonds": 0}, "structure_from_the_learned_potentials": {"cell_angstrom": [10.5, 10.5, 30.0], "elements": "O O Si O Si O Si O O O O Si O Si O O Si O O O O O O Si O O O O Si O O O Si Si Si O O Si O O Si O Si O O Si Si O O Si O Si Si O Si Si O O O O O O O O O O O Si O O Si Si Hf O O Hf O Hf Hf O O O O O O Hf O Hf O O O O O Hf Hf O Hf Hf O O Hf Hf O O Hf Hf Hf O O Hf O Hf O O O O O O Hf Hf O O O Hf O Hf O O O O O O O O O O O O Hf O O O Hf Hf Ag O C O O O O O O O O C Ag O C C C O C O O", "tags": "111000110001001010101111110011110111101001001100010100001011100110110101222222112212222211212222122111211211212111222212121211211121111121121121111111111111111111111", "positions_angstrom": [[7.058, 2.675, 10.454], [3.462, 5.562, 9.975], [0.594, 6.223, 10.94], [10.055, 2.446, 9.038], [4.059, 4.326, 6.088], [10.076, 6.903, 7.88], [3.422, 6.16, 11.471], [7.999, 1.353, 12.477], [9.13, 8.247, 6.001], [6.52, 6.773, 7.843], [8.006, 0.011, 5.933], [4.385, 8.846, 10.675], [5.602, 4.932, 6.022], [1.937, 6.441, 5.78], [1.159, 7.299, 9.841], [5.473, 0.71, 6.67], [6.352, 5.399, 11.976], [7.048, 4.171, 8.075], [7.274, 6.72, 12.309], [9.766, 10.467, 7.786], [8.948, 0.369, 10.229], [5.613, 8.069, 10.004], [3.59, 9.535, 9.434], [3.042, 0.568, 9.406], [4.85, 3.468, 9.404], [9.838, 6.913, 11.708], [3.003, 5.303, 5.242], [2.064, 6.485, 7.405], [8.958, 0.175, 11.83], [6.906, 4.007, 12.683], [2.08, 3.389, 9.387], [4.736, 5.588, 12.286], [3.913, 1.186, 6.514], [8.381, 7.643, 11.485], [6.405, 3.841, 9.524], [4.773, 9.92, 11.834], [1.861, 5.884, 11.96], [9.46, 9.825, 6.296], [6.541, 5.217, 10.378], [7.665, 1.368, 8.128], [1.809, 9.397, 6.037], [8.088, 7.741, 9.878], [6.841, 5.403, 7.019], [6.835, 9.361, 8.046], [8.428, 9.149, 12.126], [0.574, 3.308, 9.996], [6.793, 7.977, 8.902], [0.389, 10.054, 5.512], [3.007, 0.001, 5.805], [4.223, 0.952, 11.937], [3.948, 2.685, 5.796], [3.451, 4.203, 9.112], [1.074, 7.456, 8.24], [0.328, 6.162, 5.475], [9.141, 1.09, 8.802], [9.542, 6.713, 6.353], [2.68, 1.039, 12.54], [3.537, 4.511, 7.569], [4.017, 1.388, 10.394], [5.388, 1.904, 12.525], [0.074, 4.84, 10.244], [3.166, 1.264, 7.96], [1.465, 8.93, 7.6], [0.719, 2.61, 11.461], [3.504, 7.761, 11.465], [2.218, 7.992, 5.275], [0.022, 0.282, 12.328], [6.859, 2.459, 12.069], [8.254, 5.712, 6.24], [1.584, 0.548, 10.146], [6.946, 0.243, 7.176], [1.277, 1.091, 11.677], [9.836, 8.771, 24.321], [2.833, 2.274, 22.752], [8.082, 4.678, 24.747], [8.085, 0.863, 23.232], [9.831, 2.276, 22.749], [4.584, 0.863, 23.235], [9.801, 8.927, 16.959], [10.466, 5.124, 14.813], [2.833, 7.521, 22.736], [1.084, 9.915, 24.753], [0.345, 7.23, 15.698], [8.088, 9.92, 24.753], [9.835, 4.994, 22.933], [6.335, 8.772, 24.325], [6.333, 10.248, 22.943], [1.086, 6.109, 23.215], [4.504, 9.545, 17.09], [8.231, 10.363, 17.137], [4.581, 9.919, 24.758], [8.091, 8.884, 20.985], [9.84, 7.522, 22.733], [2.835, 3.527, 24.334], [6.334, 3.53, 24.329], [8.082, 2.234, 24.704], [3.014, 2.434, 20.714], [9.833, 3.528, 24.331], [9.836, 10.248, 22.937], [8.123, 6.3, 21.118], [4.613, 0.101, 18.889], [9.86, 2.39, 20.615], [4.586, 2.232, 24.709], [6.736, 3.747, 18.815], [2.737, 7.542, 20.5], [1.085, 0.862, 23.231], [6.41, 7.564, 20.524], [8.134, 3.622, 20.939], [1.084, 7.473, 24.691], [8.099, 5.025, 19.445], [1.085, 4.672, 24.749], [0.948, 5.149, 19.404], [2.799, 1.295, 19.037], [1.106, 1.089, 21.122], [6.334, 4.995, 22.927], [8.087, 7.479, 24.686], [6.33, 2.274, 22.748], [2.836, 4.992, 22.935], [9.703, 7.705, 20.59], [8.085, 6.112, 23.213], [2.435, 6.335, 18.943], [4.586, 4.676, 24.749], [6.859, 6.515, 18.943], [2.834, 8.77, 24.323], [6.416, 1.174, 19.095], [6.31, 2.61, 20.542], [1.08, 2.229, 24.706], [0.899, 9.75, 17.495], [4.872, 0.025, 15.081], [0.898, 8.79, 20.525], [6.336, 7.525, 22.734], [8.098, 1.118, 21.091], [2.418, 8.984, 14.426], [1.259, 3.562, 20.57], [9.807, 3.763, 18.934], [4.566, 6.822, 21.003], [4.588, 7.478, 24.686], [3.173, 9.283, 19.615], [7.932, 10.318, 19.532], [2.834, 10.246, 22.94], [8.11, 7.351, 16.147], [4.599, 1.05, 21.04], [4.585, 6.111, 23.214], [1.303, 10.411, 19.387], [9.019, 2.74, 17.266], [9.826, 6.29, 19.044], [7.235, 6.618, 15.895], [4.25, 7.574, 14.596], [9.86, 0.872, 19.244], [4.658, 1.208, 17.014], [6.426, 5.856, 15.614], [4.547, 3.61, 20.524], [3.457, 4.066, 15.848], [9.266, 10.079, 15.258], [0.994, 6.293, 21.09], [0.155, 6.174, 15.232], [6.198, 2.808, 16.927], [9.173, 8.753, 18.785], [4.688, 0.074, 16.278], [3.369, 8.325, 14.518], [2.686, 3.963, 16.689], [8.269, 1.567, 15.634], [8.551, 0.395, 15.956], [1.872, 3.873, 17.524], [6.068, 9.236, 19.479]]}, "structure_after_r2SCAN": {"cell_angstrom": [10.5, 10.5, 30.0], "elements": "O O Si O Si O Si O O O O Si O Si O O Si O O O O O O Si O O O O Si O O O Si Si Si O O Si O O Si O Si O O Si Si O O Si O Si Si O Si Si O O O O O O O O O O O Si O O Si Si Hf O O Hf O Hf Hf O O O O O O Hf O Hf O O O O O Hf Hf O Hf Hf O O Hf Hf O O Hf Hf Hf O O Hf O Hf O O O O O O Hf Hf O O O Hf O Hf O O O O O O O O O O O O Hf O O O Hf Hf Ag O C O O O O O O O O C Ag O C C C O C O O", "tags": "111000110001001010101111110011110111101001001100010100001011100110110101222222112212222211212222122111211211212111222212121211211121111121121121111111111111111111111", "positions_angstrom": [[7.062, 2.714, 10.418], [3.456, 5.53, 9.988], [0.594, 6.225, 10.931], [10.055, 2.446, 9.038], [4.059, 4.326, 6.088], [10.076, 6.903, 7.88], [3.412, 6.177, 11.462], [7.981, 1.374, 12.346], [9.13, 8.247, 6.001], [6.52, 6.773, 7.843], [8.006, 0.011, 5.933], [4.399, 8.869, 10.646], [5.602, 4.932, 6.022], [1.937, 6.441, 5.78], [1.152, 7.302, 9.84], [5.473, 0.71, 6.67], [6.328, 5.41, 11.944], [7.048, 4.171, 8.075], [7.276, 6.714, 12.29], [9.766, 10.467, 7.786], [8.937, 0.322, 10.192], [5.621, 8.055, 10.002], [3.617, 9.573, 9.414], [3.072, 0.613, 9.457], [4.828, 3.415, 9.385], [9.832, 6.912, 11.711], [3.003, 5.303, 5.242], [2.064, 6.485, 7.405], [8.924, 0.163, 11.792], [6.913, 4.039, 12.653], [2.063, 3.382, 9.375], [4.728, 5.628, 12.296], [3.913, 1.186, 6.514], [8.374, 7.636, 11.448], [6.37, 3.846, 9.5], [4.824, 9.9, 11.806], [1.851, 5.903, 11.963], [9.46, 9.825, 6.296], [6.463, 5.233, 10.348], [7.665, 1.368, 8.128], [1.809, 9.397, 6.037], [8.1, 7.714, 9.85], [6.841, 5.403, 7.019], [6.835, 9.361, 8.046], [8.398, 9.13, 12.094], [0.564, 3.309, 9.993], [6.793, 7.977, 8.902], [0.389, 10.054, 5.512], [3.007, 0.001, 5.805], [4.194, 0.878, 12.186], [3.948, 2.685, 5.796], [3.441, 4.18, 9.109], [1.074, 7.456, 8.24], [0.328, 6.162, 5.475], [9.141, 1.09, 8.802], [9.542, 6.713, 6.353], [2.559, 1.015, 12.573], [3.537, 4.511, 7.569], [3.954, 1.361, 10.572], [5.379, 1.988, 12.502], [0.071, 4.846, 10.24], [3.166, 1.264, 7.96], [1.465, 8.93, 7.6], [0.683, 2.608, 11.453], [3.489, 7.774, 11.403], [2.218, 7.992, 5.275], [-0.023, 0.265, 12.291], [6.836, 2.485, 12.022], [8.254, 5.712, 6.24], [1.563, 0.554, 10.114], [6.946, 0.243, 7.176], [1.232, 1.076, 11.642], [9.138, 9.063, 23.291], [2.134, 2.566, 21.722], [7.383, 4.97, 23.718], [7.387, 1.156, 22.202], [9.133, 2.568, 21.719], [3.885, 1.156, 22.206], [9.063, 9.168, 16.0], [9.716, 5.149, 14.135], [2.135, 7.814, 21.706], [0.386, 10.208, 23.723], [-0.67, 7.369, 14.783], [7.389, 10.212, 23.723], [9.137, 5.286, 21.903], [5.637, 9.065, 23.295], [5.635, 10.54, 21.913], [0.388, 6.401, 22.186], [4.022, 9.821, 16.02], [7.39, 10.563, 16.258], [3.883, 10.211, 23.728], [7.38, 9.184, 19.986], [9.141, 7.814, 21.703], [2.137, 3.819, 23.304], [5.636, 3.822, 23.299], [7.384, 2.526, 23.675], [2.305, 2.725, 19.682], [9.135, 3.82, 23.301], [9.138, 10.54, 21.907], [7.433, 6.599, 20.089], [3.912, 0.418, 17.85], [9.161, 2.696, 19.583], [3.888, 2.524, 23.679], [6.014, 4.082, 17.837], [2.046, 7.852, 19.465], [0.386, 1.155, 22.201], [5.711, 7.873, 19.506], [7.448, 3.926, 19.922], [0.386, 7.765, 23.661], [7.409, 5.332, 18.428], [0.387, 4.964, 23.719], [0.262, 5.472, 18.362], [2.108, 1.59, 17.979], [0.414, 1.389, 20.08], [5.636, 5.287, 21.898], [7.389, 7.772, 23.657], [5.632, 2.567, 21.718], [2.138, 5.284, 21.905], [9.009, 8.013, 19.578], [7.387, 6.405, 22.184], [1.748, 6.662, 17.905], [3.888, 4.968, 23.719], [6.201, 6.861, 17.913], [2.136, 9.062, 23.293], [5.682, 1.502, 18.046], [5.6, 2.921, 19.525], [0.382, 2.521, 23.676], [0.188, 9.949, 16.506], [4.387, 0.198, 14.001], [0.221, 9.095, 19.517], [5.638, 7.817, 21.705], [7.385, 1.429, 20.057], [1.686, 8.913, 14.123], [0.572, 3.866, 19.51], [9.113, 4.089, 17.925], [3.869, 7.13, 19.971], [3.89, 7.771, 23.657], [2.481, 9.58, 18.536], [7.197, 10.616, 18.529], [2.136, 10.539, 21.91], [7.111, 7.897, 15.322], [3.889, 1.336, 19.994], [3.887, 6.403, 22.184], [0.6, 10.698, 18.355], [8.25, 3.09, 16.291], [9.147, 6.621, 17.984], [6.39, 6.968, 15.319], [3.353, 7.332, 14.442], [9.158, 1.2, 18.202], [3.942, 1.477, 15.843], [5.734, 6.025, 15.193], [3.834, 3.903, 19.522], [3.104, 4.371, 15.166], [8.601, 10.516, 14.477], [0.302, 6.59, 20.051], [-0.737, 6.256, 14.425], [5.422, 3.212, 15.891], [8.496, 9.083, 17.842], [4.12, 0.339, 15.21], [2.538, 8.147, 14.286], [2.136, 4.364, 15.782], [7.309, 1.833, 14.849], [7.733, 0.7, 15.152], [1.12, 4.341, 16.378], [5.336, 9.558, 18.503]]}, "run_times": ["melt and quench of 2 cells with the learned potential PET-MAD, 64 runs (165 atoms): 2,186 to 5,695 s each on 4 vCPUs (AMD EPYC, Intel Xeon).", "r²SCAN relaxation, 126 runs (165 atoms): 220 to 1,682 s each on 16 vCPUs (AMD EPYC, Intel Xeon).", "HSE06 single point, 4 runs (165 atoms): 579 to 944 s each on 16 vCPUs (AMD EPYC, Intel Xeon)."]}